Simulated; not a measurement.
{"fragment": "H", "formula": "H", "covered_by": "Cl*, 8 in the cell, or 7.9 a nm²", "face": "Ru(0001)", "about": "Part of a network of reactions for the thermal atomic layer deposition of Ru on itself. The slab was cut from the crystal at rev-vdW-DF2's lattice (a = 2.711, c = 4.276 Å), and is 6.4 Å thick, with its lowest 50% of atoms held. In rev-vdW-DF2's tests of this slab with Cl, CO and an adatom, a finer k-mesh than the energies' moved an energy of adsorption by up to 0.01 eV (0.5%), a wider cell (where the site was the same) by 0.01 eV (0.6%), and more held layers by 0.07 eV (3.3%), where the percentages are of those energies' mean size.", "method": "Plane-wave PAW DFT in our DFT code. rev-vdW-DF2 made the structures and vibrations, from starts that learned potentials proposed, and r²SCAN+rVV10, optB88-vdW and RPBE are single points on those structures. optB88-vdW is close kin to rev-vdW-DF2, so their agreement shows little. RPBE has no dispersion, so it binds large fragments too weakly, to the slab and to each other. A star marks what is adsorbed. Energies are electronic, with no zero-point energy unless they say so. PET-MAD ran with D3 dispersion. The slab is Ru64, with its lowest 32 atoms held, in a cell of 1.02 nm² by 22.5 Å, with a dipole correction. Its k-mesh is 2×2 shifted for structures and 3×3 shifted for energies, which are extrapolated from a Gaussian smearing of 0.2 eV. Each energy had a search for lower electronic states. rev-vdW-DF2's also tested for a magnet, and the other methods have spin only where it found one. In a bond or a structure the slab's atoms are marked (s) and the layer's (l), and z is from the slab's highest atom under the layer alone. Atoms count as bonded within 1.22 times the sum of their covalent radii plus 0.1 Å, and hollows of different stacking aren't told apart. Wavenumbers are with the slab held still, so by the reduced mass the stretch of a bond to one of its atoms is too low, by up to about half where that atom is much the lighter. The layer is held still too, so the stretch of a heavy atom's bond to one of its light atoms can be several times too low. The layer's copies are spectators, and whatever the equation names is added to them. Every structure has that same count, which stay whole on the slab but are arranged anew, and its energy is taken against the layer alone, as its own search arranged it, which needn't be the lowest way. What is added can squeeze the spectators into the rest of a small cell, which can cost more than on a wide face at this coverage. Only a metal atom that is added, bare or in a complex, may bond to spectators, and not if one of its ligands is their like. Any other bond to one counts as another species, and so as another step. Whether such a layer would form, or last at a process's temperature, isn't tested here.", "the_layer_alone_in_rev-vdW-DF2": {"copies_by_their_bonds": {"Cl to 3 Ru": 8}}, "known_errors": ["Against 9 binding energies of H, O and small molecules on Ru, Rh and Ir, derived from measurements, the mean absolute error was 0.33 eV (29% of the mean size) in rev-vdW-DF2, 0.49 (43%) in r²SCAN+rVV10, 0.33 (29%) in optB88-vdW and 0.29 (25%) in RPBE. In rev-vdW-DF2, all of them were too strong. RPBE's error is mostly that of NH₃ and two alkanes, which it binds too weakly or not at all. In rev-vdW-DF2, 7 differences between them of over 0.2 eV (0.61 on average) were 25% off, and 100% had the right sign. So rev-vdW-DF2 missed our pass mark (0.2 eV and 25%, with differences under 50% off and 85% right in sign). Trends between faces are barely tested. No measured case had a halogen, a precursor or a large ligand, or was on Mo or a compound.", "That check is of clean faces. Among spectators only two values were checked, water's binding among O on Ru and CO's barrier to burning among O on Rh (with 0.44 of a layer, against the measured 0.5), and the mean absolute error was 0.18 eV (20% of the mean size) in rev-vdW-DF2, 0.33 (37%) in r²SCAN+rVV10, 0.18 (21%) in optB88-vdW and 0.27 (30%) in RPBE. These are too few for a pass.", "A lower arrangement may exist. A fragment that is no step's reactant has seldom had such a start.", "Of 161 random states and tops on covered faces, a search twice as long from another seed found one lower by over 0.1 eV for 29 (18%), by 1.12 eV at most, and only a higher one for 25. It found one for 1 of the 2 that had none.", "In 14 random cases with no spin in the narrower cells, VASP's r²SCAN+rVV10 gave the saddles' heights over their two ends within 0.008 eV of this program's on average (1.0% of their mean size), and 0.04 eV at worst."], "search": "The learned potential PET-MAD relaxed 56 starts, and then 32 changes to the lowest. Another learned potential relaxed the lowest again. DFT relaxed 5 of the proposed structures.", "reaction": "0.5 H2(g) → H*", "its_energy_eV": {"covered": {"rev-vdW-DF2": -0.05, "r²SCAN+rVV10": -0.11, "optB88-vdW": 0.0, "RPBE": 0.12, "range": "0.23 eV, of values near zero (0.11 eV without RPBE)", "signs": "differ, but only by RPBE's"}, "clean": {"rev-vdW-DF2": -0.62, "r²SCAN+rVV10": -0.73, "optB88-vdW": -0.56, "RPBE": -0.47}}, "rise_from_the_clean_face_eV": {"rev-vdW-DF2": 0.57, "r²SCAN+rVV10": 0.62, "optB88-vdW": 0.56, "RPBE": 0.59, "range": "0.06 eV, 10% of their mean size (0.06 eV without RPBE)", "signs": "agree"}, "in_rev-vdW-DF2": {"bonded": "H to 3 Ru", "bonded_on_the_clean_face": "H to 3 Ru", "bonds_to_the_slab_Å": {"H1–Ru(s)": [1.83, 1.85, 1.86]}, "bader_charge_e": -0.2, "work_function_eV": {"the_layer_alone": 5.5, "with_it": 5.61}, "wavenumbers_cm-1": "920 998 1151", "to_the_nearest_spectators_Å": ["H1–Cl(l) 2.85", "H1–Cl(l) 2.85", "H1–Cl(l) 2.98"], "structure_Å": "H1 0.00 0.00 0.92; Ru(s) 0.00 -1.60 -0.01; Ru(s) -1.35 0.78 -0.04; Ru(s) 1.39 0.80 -0.01; Cl(l) -1.44 -2.24 1.94; Cl(l) 1.22 2.37 1.94; Cl(l) -2.40 1.39 2.02"}, "run_times": ["a search for a fragment's layers with the learned potential PET-MAD (77 atoms): 969 s on 16 vCPUs (AMD EPYC).", "anneals by molecular dynamics, and relaxations with a learned potential, and not DFT (72 atoms): 105 s on one shared H100.", "relaxations with a learned potential, and not DFT, 2 runs (72 to 73 atoms): 1 s each on one shared H100.", "rev-vdW-DF2 relaxation of a slab in our DFT code, 9 runs (72 to 73 atoms): 48 to 325 s each on 16 vCPUs (AMD EPYC, Intel Xeon).", "rev-vdW-DF2 single point on a slab in our DFT code, with a search for lower electronic states, 3 runs (72 to 73 atoms): 43 to 760 s each on 16 vCPUs (AMD EPYC, Intel Xeon).", "a search for a fragment's poses with the learned potential PET-MAD (65 atoms): 41 s on 16 vCPUs (AMD EPYC).", "a search for a fragment's poses among spectators with the learned potential PET-MAD (73 atoms): 148 s on 16 vCPUs (AMD EPYC).", "r²SCAN+rVV10 single point on a slab in our DFT code, with a search for lower electronic states, 2 runs (72 to 73 atoms): 103 to 393 s each on 16 vCPUs (AMD EPYC, Intel Xeon).", "optB88-vdW single point on a slab in our DFT code, with a search for lower electronic states, 2 runs (72 to 73 atoms): 39 to 50 s each on 16 vCPUs (AMD EPYC).", "RPBE single point on a slab in our DFT code, with a search for lower electronic states, 2 runs (72 to 73 atoms): 30 to 35 s each on 16 vCPUs (AMD EPYC).", "rev-vdW-DF2 force constants of an adsorbate by finite differences in our DFT code (73 atoms): 67 s on 16 vCPUs (AMD EPYC)."]}